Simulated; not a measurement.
{"formula": "YAlTe3", "space_group": "Ama2", "property": "electric field gradients and quadrupole couplings", "method": {"name": "r²SCAN+rVV10", "program": "dft", "known_error": "In our tests on 74 crystals, 83 quadrupole couplings of various elements lay typically 10% from the measured ones, and within 25% four times in five, though small ones can be far off."}, "notes": ["The gradients are for atoms at rest. Vzz is the tensor's principal value of largest size. A coupling is the size of eQVzz/h, for the isotope's tabulated quadrupole moment Q (Stone, IAEA, INDC(NDS)-0833, 2021). A site's number counts its element's sites in the structure's order.", "Spin–orbit coupling is left out, which can move the gradients at and beside Te. In our tests it moved some heavy elements' by next to nothing, and Bi's in Bi₂Se₃ by over half.", "The remaining notes are on the crystal's structure and ground state.", "The gap in r²SCAN+rVV10 is typically 20 to 30% too narrow, by our tests.", "With spin–orbit coupling a gap in r²SCAN+rVV10 is usually too narrow, so it needn't be nearer the real one than the gap without."], "caution": "Some of these results are doubtful; see the notes after them.", "values": {"sites": {"Y": {"Vzz_1e21_V_per_m2": -2.4, "asymmetry": 0.9}, "Al": {"Vzz_1e21_V_per_m2": -0.75, "asymmetry": 0.88, "Vzz_axis": "towards a neighbouring Te", "isotope": "27Al", "quadrupole_coupling_size_MHz": 2.66, "highest_NQR_line_MHz": 0.717}, "Te1": {"Vzz_1e21_V_per_m2": 24.4, "asymmetry": 0.94}, "Te2": {"Vzz_1e21_V_per_m2": 18.9, "asymmetry": 0.6}, "Te3": {"Vzz_1e21_V_per_m2": 26.3, "asymmetry": 0.15}}}, "structure": {"cell": {"a": 4.271, "b": 23.837, "c": 7.096}, "sites": [["Y", "4b", 0.25, 0.1685, 0], ["Al", "4b", 0.25, 0.3772, 0.0767], ["Te", "4b", 0.25, 0.0705, 0.7181], ["Te", "4b", 0.25, 0.2771, 0.24], ["Te", "4b", 0.25, 0.393, 0.7169]], "relaxed_in": "r²SCAN+rVV10", "starting_structure": "a calculated one from the Alexandria database"}, "ground_state": {"method": "r²SCAN+rVV10", "program": "dft", "energy_above_hull_meV_per_atom": 38, "magnetic_order": "none"}, "notes_on_the_results": {"notes": ["By Löwdin's projections, Al's p orbital along the axis of Vzz holds 0.64 electrons, and the two across it 0.60 each on average. These counts move charge from anions to cations, so they compare only between sites with like neighbours, and to about 0.03 electron. In our tests an imbalance of under 0.2 electron followed the gradient poorly.", "Where the asymmetry is near 1, Vzz's sign and axis say little."]}, "run_times": {"this_property": ["r²SCAN+rVV10 single point with electric field gradients (10 atoms, 112 k-points): 36 s on 4 vCPUs (AMD EPYC).", "r²SCAN+rVV10 single point (10 atoms, 112 k-points): 43 s on 4 vCPUs (AMD EPYC).", "Together these used 5.3 vCPU-minutes."]}}